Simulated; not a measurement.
{"material": "amorphous Zr₇₅Al₁₃Ti₁₂ oxide", "family": "amorphous high-κ oxides", "design": {"base": "Zr", "second": "Al", "second_percent": 13, "third": "Ti", "third_percent": 12, "fourth": null, "fourth_percent": 0, "nitrogen": 0}, "nominal_atomic_percent": {"Al": 4.43, "O": 65.93, "Ti": 4.09, "Zr": 25.55}, "method": "One cell of this glass, which learned potentials quenched from the melt and DFT then relaxed. One cell's values scatter about the glass's. Springs kept the hot anions from pairing. So fast a quench leaves more disorder than a real glass has, and the composition may really crystallise or unmix. VASP then calculated the cells in r²SCAN+rVV10 at one k-point, without spin. A cell counts as relaxed if no force is over 0.15 eV/Å. A learned potential proposes how the ions follow a strain or a field, and directions in which it slides are pinned. That can leave one cell's modulus a fifth too high. The moduli are Voigt's averages, an upper bound. Neighbours are counted within 1.32 times the cation's usual distance to its three nearest anions, and their means are over the cations. The mean bond length averages each kind of bond's median. The formation energy is from the elements' crystals and molecules, whose runs had their own cutoff and k-meshes, with no correction. The electrons' responses are plain r²SCAN's. The spectrum is of independent electrons on a finer mesh, with the empty bands raised by HSE06's shift. Tauc's line is fitted where α is 30,000 to 200,000 per cm, and no gap is given where it ends well below the cells' lowest transitions. The index is at 633 nm, from ε∞ in a finite field, with that spectrum's dispersion.", "check_against_measurements": {"summary": "Against measurements on dense films and bulk glasses of oxides and oxynitrides, this method's mean error, and its root-mean-square error in a change, were: density 1% low and 5% (45 cases); Young's modulus 18% low and 21% (29 cases); index 1% high and 3% (34 cases); dielectric constant κ 3% low and 37% (76 cases); Tauc gap 13% low and 23% (31 cases, and 1 with no value). Over amorphous materials of all sorts, they were 1% high and 2% for 50 bond lengths, and 1% high and 13% for 53 coordination numbers. No formation energy or thermal conductivity was compared.", "properties": {"density": {"bar": "met", "least_change_taken_as_resolved": "12%"}, "Young's modulus": {"bar": "missed, with an error in a change of 21% (23% among films), against a bar of 11% and 64% for predicting no change", "least_change_taken_as_resolved": "26%"}, "refractive index": {"bar": "missed, with an error in a change of 4.1% among films, against a bar of 3.5% and 19% for predicting no change", "least_change_taken_as_resolved": "7%"}, "dielectric constant κ": {"bar": "missed, with an error in a change of 37% (45% among films), against a bar of 15% and 90% for predicting no change", "least_change_taken_as_resolved": "57%"}, "Tauc gap": {"bar": "missed, with an error in a change of 23%, against a bar of 9% and 39% for predicting no change", "least_change_taken_as_resolved": "26%"}, "mean bond length": {"bar": "missed, with an error in a change of 2.7% among films, against a bar of 2% and 22% for predicting no change", "least_change_taken_as_resolved": "4%"}, "mean coordination number": {"bar": "missed, with an error in a change of 13% (15% among films), against a bar of 10% and 69% for predicting no change", "least_change_taken_as_resolved": "17%"}}}, "known_limit": "In the comparison with measurements, five of nine films with much La or Zr had a calculated κ of 1.6 to 1.8 times the measured one, though two of LaLuO₃ had a third too little. So a rise in κ that comes from adding either may not be real.", "atoms_in_the_cell": {"Al": 6, "O": 67, "Ti": 4, "Zr": 25}, "density_g_per_cm3": 5.162, "youngs_modulus_gpa": 152.172, "mean_coordination": 6.429, "mean_bond_length_angstrom": 2.089, "formation_energy_ev_per_atom": -3.555, "static_dielectric_constant": 22.051, "refractive_index": 2.181, "tauc_gap_ev": 4.464, "bulk_modulus_gpa": 126.72, "shear_modulus_gpa": 58.534, "electronic_dielectric_constant": 4.589, "hse06_gap_between_levels_at_gamma_ev": 4.481, "failures": [], "structure_from_the_learned_potential": {"cubic_cell_side_angstrom": 10.618, "positions_angstrom": {"Al": [[2.429, 3.358, 2.196], [9.068, 9.616, 8.397], [10.539, 2.27, 3.529], [5.083, 2.259, 0.989], [4.15, 9.191, 5.536], [8.875, 7.974, 6.39]], "O": [[6.718, 8.743, 0.967], [9.806, 8.963, 2.449], [8.606, 7.813, 8.469], [1.505, 5.186, 8.879], [8.164, 1.683, 6.772], [6.766, 2.581, 10.491], [1.145, 9.51, 4.548], [0.523, 2.668, 5.146], [1.828, 10.557, 8.785], [10.036, 6.386, 6.658], [4.859, 5.714, 4.223], [0.631, 6.747, 0.2], [7.117, 6.529, 2.9], [4.057, 5.929, 9.299], [1.463, 1.951, 2.783], [1.833, 4.413, 0.901], [7.548, 6.847, 6.161], [6.298, 1.334, 1.958], [3.719, 3.352, 8.891], [9.497, 3.958, 6.205], [4.012, 2.515, 2.481], [3.749, 6.149, 1.88], [1.978, 7.661, 8.888], [6.997, 4.533, 5.77], [9.17, 1.254, 3.161], [2.312, 1.453, 6.792], [5.523, 1.443, 7.837], [9.225, 1.363, 0.18], [7.998, 9.602, 6.736], [4.615, 2.566, 5.1], [3.203, 0.479, 4.339], [7.232, 3.554, 8.204], [2.088, 4.189, 6.314], [5.876, 8.401, 9.205], [7.238, 3.954, 2.488], [5.355, 10.483, 5.64], [7.546, 10.48, 9.069], [4.317, 10.136, 2.174], [9.471, 5.466, 9.146], [9.349, 3.927, 0.812], [5.255, 8.227, 6.643], [1.254, 10.003, 1.115], [9.971, 3.926, 3.324], [2.223, 4.366, 3.724], [9.873, 2.948, 8.524], [6.617, 5.977, 8.43], [4.299, 1.063, 10.572], [3.649, 8.196, 0.092], [4.946, 4.376, 7.156], [2.835, 9.102, 6.681], [1.35, 6.739, 4.896], [10.11, 9.114, 9.987], [3.69, 8.375, 4.06], [6.949, 1.714, 4.616], [9.855, 6.327, 3.653], [9.986, 0.549, 8.296], [4.304, 10.017, 8.706], [10.208, 0.571, 5.732], [4.824, 3.992, 0.677], [1.539, 7.843, 2.506], [8.87, 7.154, 1.01], [3.587, 6.406, 6.816], [10.418, 8.782, 7.276], [6.982, 9.904, 3.634], [9.133, 8.634, 4.73], [6.561, 5.69, 0.373], [1.427, 2.248, 10.016]], "Ti": [[0.198, 8.035, 3.998], [0.097, 8.359, 0.966], [3.079, 4.788, 7.686], [9.971, 2.22, 6.765]], "Zr": [[7.827, 8.389, 2.644], [4.946, 9.631, 0.227], [5.626, 6.082, 6.118], [0.484, 0.523, 10.17], [5.65, 4.378, 9.383], [8.086, 1.851, 9.07], [2.636, 2.432, 4.99], [0.283, 4.906, 4.99], [2.641, 6.26, 0.099], [5.249, 0.897, 3.737], [7.352, 7.275, 10.028], [6.087, 10.041, 7.612], [8.816, 5.34, 2.218], [3.014, 6.476, 3.761], [8.333, 5.258, 7.343], [3.408, 1.357, 8.706], [8.086, 2.255, 1.668], [3.842, 7.933, 8.317], [1.193, 10.218, 6.789], [6.265, 2.774, 6.307], [0.106, 7.028, 8.61], [5.619, 5.226, 2.19], [2.446, 9.824, 2.875], [0.268, 3.993, 10.04], [8.309, 0.197, 4.976]]}}, "structure_relaxed_by_dft": {"cubic_cell_side_angstrom": 10.603, "positions_angstrom": {"Al": [[2.466, 3.352, 2.193], [9.046, 9.567, 8.399], [10.545, 2.259, 3.506], [5.11, 2.274, 0.976], [4.146, 9.232, 5.51], [8.871, 7.985, 6.364]], "O": [[6.675, 8.724, 0.962], [9.77, 8.932, 2.438], [8.571, 7.769, 8.438], [1.512, 5.156, 8.853], [8.234, 1.748, 6.687], [6.736, 2.595, 10.474], [1.137, 9.488, 4.545], [0.526, 2.669, 5.118], [1.731, 10.462, 8.79], [10.02, 6.42, 6.624], [4.861, 5.706, 4.216], [0.629, 6.692, 0.212], [7.085, 6.525, 2.88], [4.059, 5.915, 9.257], [1.506, 1.934, 2.786], [1.846, 4.359, 0.875], [7.536, 6.882, 6.12], [6.299, 1.309, 1.938], [3.718, 3.313, 8.82], [9.572, 3.985, 6.274], [4.068, 2.54, 2.509], [3.731, 6.139, 1.879], [1.972, 7.619, 8.873], [7.039, 4.548, 5.765], [9.175, 1.243, 3.155], [2.231, 1.459, 6.83], [5.923, 1.442, 7.904], [9.163, 1.329, 0.174], [8.004, 9.615, 6.732], [4.601, 2.561, 5.146], [3.21, 0.452, 4.384], [7.286, 3.601, 8.199], [2.098, 4.184, 6.294], [5.799, 8.39, 9.183], [7.222, 3.95, 2.461], [5.362, 10.517, 5.67], [7.551, 10.358, 9.121], [4.279, 10.148, 2.164], [9.479, 5.445, 9.128], [9.342, 3.917, 0.81], [5.243, 8.235, 6.612], [1.202, 9.983, 1.129], [9.96, 3.914, 3.312], [2.233, 4.362, 3.709], [9.896, 2.899, 8.556], [6.598, 6.001, 8.395], [4.276, 1.088, 10.58], [3.608, 8.194, 0.1], [4.968, 4.378, 7.142], [2.839, 9.091, 6.663], [1.348, 6.734, 4.882], [10.107, 9.045, 9.956], [3.688, 8.377, 4.053], [6.944, 1.749, 4.583], [9.821, 6.324, 3.658], [9.895, 0.534, 8.306], [4.267, 10.089, 8.678], [10.216, 0.569, 5.724], [4.787, 3.997, 0.654], [1.512, 7.837, 2.508], [8.845, 7.136, 0.997], [3.587, 6.399, 6.782], [10.396, 8.773, 7.281], [6.951, 9.904, 3.644], [9.122, 8.657, 4.714], [6.541, 5.687, 0.356], [1.477, 2.157, 10.002]], "Ti": [[0.181, 8.015, 3.99], [0.095, 8.304, 0.977], [3.094, 4.784, 7.667], [10.015, 2.229, 6.772]], "Zr": [[7.787, 8.392, 2.644], [4.916, 9.632, 0.221], [5.639, 6.102, 6.11], [0.391, 0.478, 10.173], [5.663, 4.372, 9.353], [7.993, 1.791, 8.993], [2.635, 2.43, 5.012], [0.288, 4.904, 4.978], [2.654, 6.232, 0.083], [5.249, 0.913, 3.732], [7.306, 7.28, 10.015], [6.095, 10.006, 7.629], [8.798, 5.333, 2.21], [3.019, 6.477, 3.762], [8.328, 5.295, 7.326], [3.183, 1.365, 8.844], [8.075, 2.237, 1.654], [3.814, 7.953, 8.279], [1.183, 10.187, 6.743], [6.282, 2.787, 6.304], [0.1, 7.021, 8.605], [5.599, 5.208, 2.2], [2.425, 9.83, 2.872], [0.255, 3.987, 10.016], [8.307, 0.231, 4.97]]}}, "run_times": ["melt and quench on the learned potential PET-MAD-S 1.6 (with VASP's single points, to correct its pressure), 6 runs (97 to 102 atoms): 4,423 to 11,556 s each on 4 vCPUs (AMD EPYC, Intel Xeon).", "r²SCAN+rVV10 relaxation in VASP, 6 runs (97 to 102 atoms): 318 to 565 s each on 16 vCPUs (AMD EPYC, Intel Xeon).", "r²SCAN response to a field in VASP, 4 runs (97 to 102 atoms): 1,089 to 2,063 s each on 16 vCPUs (AMD EPYC, Intel Xeon).", "r²SCAN+rVV10 force constants in VASP, 4 runs (97 to 102 atoms): 590 to 852 s each on 16 vCPUs (AMD EPYC, Intel Xeon).", "r²SCAN+rVV10 elastic constants in VASP, 6 runs (97 to 102 atoms): 812 to 1,571 s each on 16 vCPUs (AMD EPYC).", "HSE06 levels in VASP, 4 runs (97 to 102 atoms): 223 to 460 s each on 16 vCPUs (AMD EPYC).", "r²SCAN optical spectrum in VASP, 4 runs (97 to 102 atoms): 610 to 1,001 s each on 16 vCPUs (AMD EPYC, Intel Xeon)."]}